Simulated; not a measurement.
{"title": "Y dissolved in CuAl₂", "series": ["Guests in CuAl₂, on the Al site", "Guests in CuAl₂, on the Cu site", "Y in intermetallic compounds, on a host atom's site"], "method": "Plane-wave PAW DFT in our DFT code, in a neutral periodic cell of the ideal crystal, of fixed size, at 0 K, with no zero-point energy or spin–orbit coupling. The learned potential PET-MAD-S 1.6 proposed starting structures, and gives none of the values. r²SCAN relaxed them with quicker settings: a 2×2×2 k-mesh, a smearing of 0.2 eV, coarser grids, larger cores for a host's late metals, and plane waves that fade out around 390 eV. r²SCAN's energies are single points at those structures, on a 6×6×5 mesh (interpolated from a coarser one) with that cutoff at 450 eV and a search for lower electronic and magnetic states, and are extrapolated from a smearing of 0.1 eV to none. PBEsol, RPBE and optB86b-vdW gave single points on the coarse mesh, with spin only where r²SCAN has moments and with those structures stretched to each one's own lattice, and take r²SCAN's correction for the mesh.", "definitions": "A solution energy is that of putting one guest atom in the crystal, and is positive where that costs energy. The guest comes from hexagonal close-packed Y. A removed host atom goes to a reservoir at either of two limits. Each is where the host meets that pure element (face-centred cubic Cu; face-centred cubic Al) or, if that comes first, where the other element's vacancies cost nothing. Each method has its own limits, which are named as in r²SCAN. These are outer bounds, which ignore antisites, the host's other compounds and any that the guest would form. A relaxation volume is by how much the defect would swell the crystal at a fixed shape (which the bulk modulus also assumes), from the cell's pressure. The strain energy is roughly what that swelling would take off the solution energy, and hasn't been taken off. A route's highest saddle includes the making of any vacancy, and so is its activation energy in equilibrium, along its easiest direction. Routes and sites that aren't listed aren't compared, and may be lower.", "known_errors": "These solution energies haven't been checked against measurements. In compounds, activation energies were on average 51% off the measured ones, and 9 of 10 were too high. That misses our mark for the values. In tests, a final mesh 1.6 times as dense moved 9 solution energies by 0.03 eV on average (0.9% of their size, and 0.06 eV at most). Cells of twice the size moved 15 solution energies by 0.05 eV on average (1.4% of their size, and 0.19 eV at most). VASP in our DFT code's place moved 9 solution energies by 0.01 eV on average (0.3% of their size, and 0.03 eV at most).", "doubts": ["Some of these results are doubtful; see the notes after them."], "host": {"name": "CuAl₂", "structure": "the θ phase", "space_group": "I4/mcm (140)", "r²SCAN lattice constants, Å": [6.001, 6.001, 4.801], "r²SCAN bulk modulus, GPa": 114, "supercell": "96 sites, at least 12 Å from their images", "formation energy, eV per atom": {"r²SCAN": -0.16, "PBEsol": -0.17, "RPBE": -0.15, "optB86b-vdW": -0.16}, "r²SCAN mean Bader charges, e": {"Cu": -2.1, "Al": 1.06}, "r²SCAN chemical potentials, in eV from the pure elements'": {"Cu-rich": {"Cu": 0.0, "Al": -0.24}, "Al-rich": {"Cu": -0.48, "Al": 0.0}}}, "sites": {"on the Cu site": {"solution energy, eV": {"against pure Cu": {"r²SCAN": 2.54, "PBEsol": 2.41, "RPBE": 2.01, "optB86b-vdW": 2.01}, "Cu-rich": {"r²SCAN": 2.54, "PBEsol": 2.41, "RPBE": 2.01, "optB86b-vdW": 2.01}, "Al-rich": {"r²SCAN": 2.05, "PBEsol": 1.88, "RPBE": 1.55, "optB86b-vdW": 1.53}}, "agreement": "r²SCAN, PBEsol, RPBE and optB86b-vdW put its value against pure Cu from 2.01 to 2.54 eV, a spread of 21% of r²SCAN's value.", "in r²SCAN": {"guest's nearest atoms' distances, Å": {"Cu": [2.61, 2.86, 3.06], "Al": [2.74, 2.77, 2.77, 2.8, 3.02, 3.18, 3.27, 3.33]}, "guest's moment, μB": 0.0, "relaxation volume, Å³": 28.7, "those distances in the perfect crystal, Å": {"Cu": [2.4, 2.4], "Al": [2.56, 2.56, 2.56, 2.56, 2.56, 2.56, 2.56, 2.56]}, "guest's distance from the site, Å": 1.19, "largest move of a host atom, Å": 1.4, "strain energy of the fixed cell, eV": 0.21, "atoms around the guest (x y z from it, Å)": "Cu -0.80 -1.10 -2.23; Al 1.79 -0.13 2.07; Al 0.13 2.47 -1.25; Al 1.41 -2.12 -1.11; Al -1.93 1.20 1.64; Cu -0.63 -0.85 2.66; Al -2.88 0.01 -0.90; Cu 2.22 2.08 0.30; Al 0.34 -2.83 1.42; Al 3.15 -0.02 -0.88; Al 0.17 2.93 1.56; Al 1.25 0.06 -3.19; Al -2.60 -1.79 1.42; Al -1.59 -2.96 -0.89"}}, "on the Al site": {"solution energy, eV": {"against pure Al": {"r²SCAN": -0.63, "PBEsol": -0.53, "RPBE": -0.63, "optB86b-vdW": -0.69}, "Cu-rich": {"r²SCAN": -0.87, "PBEsol": -0.79, "RPBE": -0.85, "optB86b-vdW": -0.93}, "Al-rich": {"r²SCAN": -0.63, "PBEsol": -0.53, "RPBE": -0.63, "optB86b-vdW": -0.69}}, "agreement": "r²SCAN, PBEsol, RPBE and optB86b-vdW put its value against pure Al from -0.69 to -0.53 eV, a spread of 25% of r²SCAN's value.", "in r²SCAN": {"guest's nearest atoms' distances, Å": {"Cu": [2.87, 2.87, 2.87, 2.87, 3.71, 3.71, 3.71, 3.71], "Al": [2.92, 2.97, 2.98, 2.98, 2.98, 3.1, 3.1, 3.19, 3.19, 3.7, 3.7]}, "guest's moment, μB": 0.0, "relaxation volume, Å³": 15.2, "those distances in the perfect crystal, Å": {"Cu": [2.56, 2.56, 2.56, 2.56], "Al": [2.7, 2.85, 2.85, 3.07, 3.07, 3.07, 3.07, 3.19, 3.19, 3.19, 3.19]}, "guest's distance from the site, Å": 0.62, "largest move of a host atom, Å": 0.83, "strain energy of the fixed cell, eV": 0.06, "atoms around the guest (x y z from it, Å)": "Cu 2.54 0.57 1.22; Cu 2.54 0.57 -1.22; Cu -0.57 -2.54 1.22; Cu -0.57 -2.54 -1.22; Al -2.06 2.06 0.00; Al 0.46 1.47 2.55; Al -1.47 -0.46 2.55; Al 0.46 1.47 -2.55; Al -1.47 -0.46 -2.55; Al 1.62 2.64 0.00; Al -2.64 -1.62 0.00; Al 1.50 -1.50 2.38; Al 1.50 -1.50 -2.38"}}}, "compared": {"Cu-rich": {"lowest of these sites": {"r²SCAN": "Al site", "PBEsol": "Al site", "RPBE": "Al site", "optB86b-vdW": "Al site"}, "each route's highest saddle over the guest on its lowest site, or in a pair with a vacancy where that lies lower, eV": {"by Al vacancies": {"r²SCAN": 2.04, "PBEsol": 2.06, "RPBE": 1.89, "optB86b-vdW": 1.91}}, "such a pair's depth under the lowest site, with its vacancy paid for and with no clusters, eV": {"on Al sites": {"r²SCAN": 0.48, "PBEsol": 0.34, "RPBE": 0.33, "optB86b-vdW": 0.3}}}, "Al-rich": {"lowest of these sites": {"r²SCAN": "Al site", "PBEsol": "Al site", "RPBE": "Al site", "optB86b-vdW": "Al site"}, "each route's highest saddle over the guest on its lowest site, or in a pair with a vacancy where that lies lower, eV": {"by Al vacancies": {"r²SCAN": 2.04, "PBEsol": 2.06, "RPBE": 1.89, "optB86b-vdW": 1.91}}, "such a pair's depth under the lowest site, with its vacancy paid for and with no clusters, eV": {"on Al sites": {"r²SCAN": 0.24, "PBEsol": 0.08, "RPBE": 0.1, "optB86b-vdW": 0.06}}}}, "notes_on_the_results": {"doubts": ["The route by Al vacancies has doubts, which its own record lists."]}, "run_times": ["r²SCAN relaxation of the perfect supercell, in our DFT code (96 atoms): 31 s on 16 vCPUs (AMD EPYC).", "r²SCAN single points at the full cutoff, on the fine mesh with a search for lower electronic states, and on the coarse mesh, in our DFT code (96 atoms): 420 s on 16 vCPUs (AMD EPYC).", "single points in PBEsol, RPBE, optB86b-vdW, in our DFT code (96 atoms): 53 s on 8 vCPUs (AMD EPYC).", "relaxations of a reference crystal or molecule in each functional, in our DFT code, 8 runs (1 to 6 atoms): 5 to 119 s each on 8 vCPUs (AMD EPYC).", "a search for single sites' forms with the learned potential PET-MAD-S 1.6, which only proposes structures, 2 runs (96 atoms): 85 to 124 s each on 4 vCPUs (Intel Xeon).", "r²SCAN relaxations of one site, in our DFT code, 2 runs (96 atoms): 64 to 66 s each on 8 vCPUs (Intel Xeon).", "r²SCAN single points at the full cutoff, on the fine mesh with a search for lower electronic states, and on the coarse mesh, in our DFT code, 2 runs (96 atoms): 23 to 24 s each on one H100.", "single points in PBEsol, RPBE, optB86b-vdW, in our DFT code, 2 runs (96 atoms): 12 to 18 s each on one H100."]}